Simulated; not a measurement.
{"formula": "CsLiHgSe2", "space_group": "I-4m2", "property": "spin–orbit splittings at the band edges", "method": {"name": "r²SCAN with spin–orbit coupling", "program": "dft", "known_error": "In our tests on 11 semiconductors with no atom heavier than tellurium, r²SCAN's split-off energies were typically 5% under the measured ones (in Carrier and Wei, arXiv:cond-mat/0403409), while its gaps are usually too narrow, and its spin splittings have had only one test against measurement (Sakano et al., arXiv:1205.3005)."}, "notes": ["The bands, and so the gap, were made self-consistent with spin–orbit coupling, with no atom moved.", "The remaining notes are on the crystal's structure and ground state.", "The gap in r²SCAN+rVV10 is typically 20 to 30% too narrow, by our tests."], "structure": {"cell": {"a": 4.377, "c": 14.563}, "sites": [["Cs", "2a", 0, 0, 0], ["Li", "2c", 0, 0.5, 0.25], ["Hg", "2d", 0, 0.5, 0.75], ["Se", "4e", 0, 0, 0.3567]], "relaxed_in": "r²SCAN+rVV10", "starting_structure": "a calculated one from the Alexandria database"}, "values": {"r²SCAN_gap_without_the_coupling_eV": 1.33, "r²SCAN_gap_with_the_coupling_eV": 1.25, "valence_top_at": "Γ", "conduction_bottom_at": "Γ", "valence_split_off_energy_eV": 0.3, "valence_spin_splitting_meV": 0, "valence_spin_splitting_coefficient_α_eV_Å": 0.07, "conduction_spin_splitting_meV": 0, "conduction_spin_splitting_coefficient_α_eV_Å": "under 0.05"}, "ground_state": {"method": "r²SCAN+rVV10", "program": "dft", "energy_above_hull_meV_per_atom": 0, "magnetic_order": "none"}, "notes_on_the_results": {"notes": ["Without the coupling, the valence edge at Γ has three levels within 83 meV. With it, the second pair of levels there lies 60 meV lower than the first, and the third 340 meV lower. That fits one threefold level which the crystal field has split, with a split-off energy of 303 meV, though the levels' orbitals weren't examined.", "Without the coupling, the conduction edge isn't a threefold level that lies clear of the other bands, so it gets no split-off energy.", "Spins at the valence edge: the band's two branches lie within 1 meV of each other. Near Γ they part by 2αk, with a linear coefficient α of 0.07 eV Å across [0 0 1] and next to nothing along it. The spins turn the opposite way to k as k goes round the point, in Dresselhaus's pattern. Their component along any one axis makes up at most 50% of their squared length, with each direction of k weighted by its splitting squared. Rashba's pattern makes up 0% of the spins' squared length, with the same weights.", "Spins at the conduction edge: the band's two branches lie within 1 meV of each other. Near Γ they have no splitting that is linear in k, or one with a coefficient under 0.05 eV Å. The fit gives about 0.016, which is too small to be resolved here."]}, "run_times": {"this_property": ["r²SCAN single point, 2 runs (5 atoms): 8 s (64 k-points) and 12 s (288 k-points) on 4 vCPUs (Intel Xeon).", "r²SCAN single point with band energies, 2 runs (5 atoms, 64 k-points): 6 s (bands at 3 k-points) and 12 s (bands at 54 k-points) on 4 vCPUs (Intel Xeon).", "r²SCAN+SOC single point with band energies (5 atoms, 64 k-points, with a search for the band edges over many further k-points): 27 s on 16 vCPUs (Intel Xeon).", "Together these used 9.7 vCPU-minutes."]}}